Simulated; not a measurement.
{"formula": "ZrAsTe", "space_group": "Immm", "property": "relaxed structure and formation energy", "method": {"name": "r²SCAN", "program": "dft", "known_error": "On compounds other than oxides and halides in our tests, it missed measured formation enthalpies by 0.06 eV per atom and volumes by 1.6% on average. Its competing phases and elements may have used any of our builds. Put on one zero, their energies agreed within 0.13 meV per atom in nine of ten, but about one magnetic run in fifty ended in another state."}, "notes": ["A learned potential took the relaxation's first steps, and DFT finished it. No distortion of lower symmetry was looked for, except any that an order of spins or orbitals brings, so the crystal may be unstable against one.", "The values with spin–orbit coupling rest on a further run, with no atom moved. All the others leave it out.", "The hull is built from a list of measured and predicted phases of these elements, in the same method. Most of those were relaxed by a learned potential and then loosely by DFT, which in a few left the potential's cell as it was.", "In our tests the cohesive energies of 22 transition metals missed by 0.4 eV per atom on average, and a compound carries its elements' errors in proportion.", "The states at the Fermi level are averaged over about 0.1 eV.", "Our list of phases has no other structure of this formula, so none was compared."], "values": {"formation_energy_eV_per_atom": -1.016, "energy_above_hull_meV_per_atom": 0, "cohesive_energy_eV_per_atom": 4.63, "band_gap_eV": 0.0, "states_at_fermi_level_per_eV_per_atom": 0.12, "unenhanced_sommerfeld_coefficient_mJ_per_K2_per_mol_of_atoms": 0.29, "density_g_per_cm3": 6.74, "volume_Å3_per_atom": 24.14, "magnetic_order": "none", "formation_energy_with_spin_orbit_eV_per_atom": -1.015, "band_gap_with_spin_orbit_eV": 0.0, "states_at_fermi_level_with_spin_orbit_per_eV_per_atom": 0.09, "dimensions_of_bonding": 3, "is_polar": false, "nearest_neighbours_Å": {"As–As": 2.47, "Zr–As": 2.81, "Zr–Te": 2.97}, "neighbours": {"Zr": "4 As at 2.81 Å, 4 Te (2 at 2.97 and 2 at 3.05 Å) and 1 Zr at 3.36 Å", "As": "1 As at 2.47 Å and 4 Zr at 2.81 Å", "Te": "4 Zr (2 at 2.97 and 2 at 3.05 Å)"}, "lowest_mixture_of_other_formulas": [{"formula": "ZrAs2", "space_group": "Pnma", "share_of_atoms": 0.5, "formation_energy_eV_per_atom": -0.959, "structure_is_from": "the Materials Project"}, {"formula": "ZrTe2", "space_group": "P-3m1", "share_of_atoms": 0.5, "formation_energy_eV_per_atom": -1.065, "structure_is_from": "the Materials Project"}], "energy_above_that_mixture_meV_per_atom": -4}, "structure": {"cell": {"a": 3.776, "b": 5.709, "c": 13.434}, "sites": [["Zr", "4i", 0, 0, 0.375], ["As", "4g", 0, 0.2837, 0], ["Te", "4j", 0.5, 0, 0.2043]], "relaxed_in": "r²SCAN", "before_relaxation": {"source": "a calculated one, made by putting other elements into a structure from the Materials Project or the Crystallography Open Database and relaxing it with the learned potential PET-OMat", "space_group": "Immm", "cell": {"a": 3.677, "b": 5.591, "c": 13.611}, "sites": [["Zr", "4i", 0, 0, 0.3789], ["As", "4g", 0, 0.2556, 0], ["Te", "4j", 0.5, 0, 0.2059]]}}, "notes_on_the_results": {"notes": ["Through its 4 As and 4 Te, Zr shares faces with 3 Zr, edges with 6 Zr, and corners with 2 Zr.", "The formation energy is relative to ω-Zr (lower in r²SCAN than its usual form), black As (not its usual form) and trigonal Te.", "The relaxed crystal is itself among the listed phases, one built by analogy.", "No lower state came from starting with parallel spins.", "It has no gap, as the valence and conduction bands overlap, by at least 0.27 eV.", "With spin–orbit coupling it has no gap, as the valence and conduction bands overlap by at least 0.07 eV. Without it there is none, as they overlap by at least 0.27 eV. The two overlaps come from different k-points, so a change in them needn't all be the coupling's."]}, "run_times": {"relaxation_and_ground_state": ["r²SCAN single point, 5 runs (6 atoms): from 7 s (240 k-points, spin-polarised, light settings) to 15 s (648 k-points) on 4 vCPUs, summing to 54 s.", "r²SCAN relaxation, 2 runs (6 atoms): 11 s (320 k-points, 4 steps) and 12 s (144 k-points, 6 steps) on 4 vCPUs (Intel Xeon).", "r²SCAN relaxation (6 atoms, 648 k-points, 4 steps): 9 s on 16 vCPUs (Intel Xeon).", "r²SCAN single point with band energies, 4 runs (6 atoms, 432 k-points): from 8 s (bands at 22 k-points) to 27 s (bands at 917 k-points) on 4 vCPUs, summing to 67 s.", "r²SCAN single point with density of states (6 atoms, 135 k-points, 1,080-point k-mesh for the density of states): 9 s on 4 vCPUs (AMD EPYC 9R45).", "r²SCAN+SOC single point with density of states (6 atoms, 135 k-points, 1,080-point k-mesh for the density of states): 3 s on one H100 GPU.", "r²SCAN+SOC single point with band energies (6 atoms, 135 k-points, bands at 12 k-points): 12 s on 4 vCPUs (AMD EPYC 9R45).", "Together these used 13 vCPU-minutes and 3 s of an H100."]}}